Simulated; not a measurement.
{"formula": "Ru2Pt", "space_group": "P-3m1", "property": "electric field gradients and quadrupole couplings", "method": {"name": "r²SCAN", "program": "our DFT code", "known_error": "These runs use's own PAW data, which differ from the ground state's."}, "notes": ["The gradients are for atoms at rest. Vzz is the tensor's principal value of largest size. A coupling is the size of eQVzz/h, for the isotope's tabulated quadrupole moment Q (Stone, IAEA, INDC(NDS)-0833, 2021).", "Spin–orbit coupling is left out, which can move the gradients at and beside Pt. In our tests it moved some heavy elements' by next to nothing, and Bi's in Bi₂Se₃ by over half.", "We haven't compared a gradient at Pt with measurement, so the known error doesn't cover it."], "caution": "Some of these results are doubtful; see the notes after them.", "structure": {"cell": {"a": 2.707, "c": 6.689}, "sites": [["Ru", "2d", "1/3", "2/3", 0.3475], ["Pt", "1a", 0, 0, 0]], "relaxed_in": "r²SCAN", "starting_structure": "a calculated one from the Alexandria database"}, "values": {"sites": {"Ru": {"Vzz_1e21_V_per_m2": 2.01, "asymmetry": 0.0, "isotope": "101Ru", "quadrupole_coupling_size_MHz": 22.4, "highest_NQR_line_MHz": 6.72}, "Pt": {"Vzz_1e21_V_per_m2": 5.52, "asymmetry": 0.0, "Vzz_axis": "along c"}}}, "ground_state": {"method": "r²SCAN", "program": "our DFT code", "energy_above_hull_meV_per_atom": 49, "magnetic_order": "none"}, "repeats": [{"of": "a calculation of field gradients", "report": ["Electric field gradients at Pt, by VASP in r²SCAN, for the crystal at rest. Vzz is the tensor's principal value of largest size, in 10²¹ V/m², and η its asymmetry. Every atom is held where it was in our DFT code's calculation of the field gradients.", "Pt: Vzz = +8.05 along c and η = 0.", "Vzz at other sites: Ru +1.89.", "Spin–orbit coupling is left out, which can move the gradients at and beside Pt.", "The number of sites follows from the structure, which the repeat holds, so it isn't checked.", "In our repeats of about 150 crystals, VASP's gradients of over 10²¹ V/m² at Os to Hg differed in size from those of our DFT code by a median 19%, and were the larger four times in five."]}], "notes_on_the_results": {"notes": ["By Löwdin's projections in our DFT code, Pt's d orbitals hold 8.89 electrons, and dxy + dx²−y² − (dxz + dyz)/2 − dz² is −0.02, with z along the axis of Vzz. These counts move charge from anions to cations, so they compare only between sites with like neighbours, and to about 0.03 electron. A positive imbalance makes Vzz more positive, but uneven p orbitals, which aren't counted, often outweigh it.", "The gradient at Pt is what is left of large parts that cancel.", "At Ru, a coarser mesh of k-points may change the gradient by up to a quarter, or by 0.04 × 10²¹ V/m² where it is small.", "The remaining notes are on the crystal's structure and ground state.", "Another structure of this formula, one from Alexandria in space group I4/mmm, lies 40 meV per atom below the crystal."]}, "run_times": {"this_property": ["Our DFT code, r²SCAN single point with electric field gradients (3 atoms, 24,696 k-points): 1.7 min on 4 vCPUs (Intel Xeon).", "Our DFT code, r²SCAN single point with electric field gradients on a coarser k-mesh as a check (3 atoms, 9,000 k-points): 21 s on 4 vCPUs (Intel Xeon).", "Our DFT code, r²SCAN single point (3 atoms, 4,608 k-points): 22 s on 4 vCPUs (Intel Xeon).", "Together these used 9.6 vCPU-minutes."]}}